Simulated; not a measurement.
{"formula": "Na2PtO3", "space_group": "Fddd", "property": "lattice thermal conductivity", "of": {"temperature_K": 600}, "method": {"name": "the phonons' Boltzmann equation with three-phonon, four-phonon and isotope scattering, and wave-like tunnelling between branches, on forces from r²SCAN", "program": "The DFT code, phono3py 4.13 and FourPhonon 1.3, with our own scripts for the force constants", "known_error": "In our test of r²SCAN near 300 K on 44 crystals that are bonded in three dimensions, it lay typically 13% above single crystals' measured values and 50% above polycrystals', and one in ten was off by a factor of 2."}, "notes": ["The conductivity is a mean over directions, for the perfect lattice as it is at 0 K, whether or not that survives to this temperature.", "The force constants were fitted to the forces in 58 randomly displaced supercells, with Born charges found by perturbation theory with r²SCAN.", "The strongest bonds set the cubic forces' share, which says little of a loosely held atom.", "The carriers' medians are weighted by the heat that each mode carries, and that of the free path needn't be the product of the other two. These medians follow whichever modes still carry the heat, so more scattering can raise them.", "Branches are counted from the lowest at each wavevector.", "The phonons' mesh has 300 wavevectors, and a listed mode's share of the heat is that of all its equivalent wavevectors together. The modes nearest Γ also stand for the longer waves that the mesh misses, so their shares, and those of the lowest frequencies, depend on the mesh.", "Tunnelling between branches is in the conductivity, and is left out of the shares of the heat and of the medians.", "An element's sites are numbered in the order in which the structure lists them.", "Wavevectors q are in the reciprocal axes of the conventional cell.", "The values leave out spin–orbit coupling.", "The remaining notes are on the crystal's structure and ground state.", "In our tests on compounds of Rh, Ir, Pd, Pt or Au with oxygen or a halogen, the gap in r²SCAN was typically 30 to 50% narrower than HSE06's, which may itself be too wide."], "structure": {"origin_choice": 2, "cell": {"a": 6.37, "b": 8.932, "c": 18.749}, "sites": [["Na", "16g", 0.125, 0.125, 0.0455], ["Na", "16g", 0.125, 0.125, 0.3692], ["Pt", "16g", 0.125, 0.125, 0.5414], ["O", "16e", 0.4154, 0.125, 0.125], ["O", "32h", 0.1018, 0.355, 0.7144]], "relaxed_in": "r²SCAN", "starting_structure": "a measured one from the Crystallography Open Database"}, "values": {"conductivity_W_per_m_K": 5.1, "conductivity_by_axis_W_per_m_K": {"a": 4.9, "b": 5.4, "c": 5.2}, "isotopically_pure_conductivity_W_per_m_K": 5.1, "conductivity_in_100_nm_grains_W_per_m_K": 3.6, "conductivity_by_axis_within_one_100_nm_grain_W_per_m_K": {"a": 3.2, "b": 3.9, "c": 3.7}, "frequency_below_which_heat_is_carried_in_100_nm_grains_cm-1": {"50%": 80, "90%": 222}, "percent_of_heat_by_the_lowest_three_branches_in_100_nm_grains": 59, "lattice_thermal_diffusivity_mm2_per_s": 1.5, "isochoric_heat_capacity_MJ_per_m3_K": 3.49, "heat_carriers": {"median_free_path_nm": 30, "median_speed_km_per_s": 2.8, "median_lifetime_ps": 10, "percent_of_heat_capacity_that_carries_half_the_heat": 0.73}, "frequency_below_which_heat_is_carried_cm-1": {"50%": 65, "90%": 164}, "percent_of_heat_by_frequency_cm-1": {"0 to 50": 39, "50 to 100": 38, "100 to 150": 13, "150 to 200": 3, "200 to 250": 3, "250 to 300": 2, "over 300": 3}, "percent_of_heat_by_branch": {"1": 33, "2": 19, "3": 18, "4": 8, "5": 5, "6": 4, "7 to 72": 13}, "modes_that_carry_the_most_heat": [{"branch": 1, "at": "q = (1/5, 0, 1/3)", "equivalent_wavevectors": 4, "frequency_cm-1": 34, "speed_km_per_s": 2.9, "lifetime_ps": 72, "percent_of_heat": 4.8}, {"branch": 2, "at": "q = (0, 1/5, 0)", "equivalent_wavevectors": 2, "frequency_cm-1": 21, "speed_km_per_s": 2.9, "lifetime_ps": 140, "percent_of_heat": 3.9}, {"branch": 1, "at": "q = (1/5, 0, 0)", "equivalent_wavevectors": 2, "frequency_cm-1": 30, "speed_km_per_s": 2.9, "lifetime_ps": 86, "percent_of_heat": 3.8}, {"branch": 1, "at": "q = (0, 0, 1/3)", "equivalent_wavevectors": 2, "frequency_cm-1": 15, "speed_km_per_s": 2.6, "lifetime_ps": 180, "percent_of_heat": 3.0}, {"branch": 3, "at": "q = (0, 0, 1/3)", "equivalent_wavevectors": 2, "frequency_cm-1": 35, "speed_km_per_s": 5.8, "lifetime_ps": 33, "percent_of_heat": 2.8}, {"branch": 1, "at": "q = (0, 1/5, 0)", "equivalent_wavevectors": 2, "frequency_cm-1": 19, "speed_km_per_s": 2.6, "lifetime_ps": 100, "percent_of_heat": 2.4}, {"branch": 3, "at": "q = (1/5, 1/5, 0)", "equivalent_wavevectors": 4, "frequency_cm-1": 62, "speed_km_per_s": 4.3, "lifetime_ps": 15, "percent_of_heat": 2.1}, {"branch": 1, "at": "q = (1/5, 0, 2/3)", "equivalent_wavevectors": 4, "frequency_cm-1": 43, "speed_km_per_s": 2.8, "lifetime_ps": 43, "percent_of_heat": 1.9}], "heat_capacity_weighted_anharmonic_linewidth_percent_of_frequency": 2.7, "that_linewidth_without_four_phonon_scattering_percent": 1.4, "cubic_forces_at_classical_thermal_displacements_percent_of_harmonic": 22, "four_phonon_percent_of_heat_carrying_phonons_scattering": 13, "tunnelling_percent_of_conductivity": 11}, "ground_state": {"method": "r²SCAN", "program": "dft", "energy_above_hull_meV_per_atom": 0, "magnetic_order": "none"}, "notes_on_the_results": {"notes": ["The conductivity would be 17% higher without four-phonon scattering, and 5% higher in the relaxation-time approximation.", "Our own correction for the longest sound waves, which phono3py's mesh samples poorly, gives 12% of the conductivity.", "The grains' walls are taken to scatter every phonon. The conductivity in grains includes 0.55 W/(m K) of tunnelling, which was calculated again with the walls' scattering added to the modes' widths. The values by axis within one grain include tunnelling.", "Tunnelling isn't calculated again for the mean values without four-phonon scattering and with one isotope of each element, but is held at 0.55 W/(m K).", "By the fitted force constants, the lowest optical mode at Γ is 86 cm⁻¹, moving the atoms mostly along b, with 77% of its kinetic energy on Pt and 16% on O (16% on O2); and the lowest mode of the waves that double the cell, at the zone-boundary point q = (0, 0, 1), is 46 cm⁻¹, moving the atoms mostly along b, with 68% of its kinetic energy on Pt, 17% on O (12% on O2) and 15% on Na. A mode can be low because its atoms are heavy, so these shares needn't show which atom is held most loosely.", "A separate calculation of its harmonic spectrum, by frozen waves, found no imaginary mode at its own wavevectors."]}, "run_times": {"this_property": ["Drawing of randomly displaced supercells: 2 s on 4 vCPUs (AMD EPYC).", "r²SCAN single point, 62 runs: from 10 s (72 atoms, 2×2×2 k-mesh) to 57 s (120 atoms, 18 k-points) on 16 vCPUs (AMD EPYC), summing to 22 min.", "r²SCAN DFPT permittivity and Born charges with their ground state (24 atoms, 63 k-points, further k-points of its own for the field's response): 16 s on 16 vCPUs (AMD EPYC).", "phono3py and FourPhonon, phonon Boltzmann transport with three-phonon scattering and randomly sampled four-phonon processes, after a fit of force constants to given forces (24 atoms, 300 three-phonon q-points): 5.4 min on 16 vCPUs (AMD EPYC).", "Together these used 7.5 vCPU-hours."]}}